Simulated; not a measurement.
{"material": "amorphous Si₇₂Ge₂₀Ti₈ oxide", "family": "silicate glasses and oxynitrides", "design": {"base": "Si", "second": "Ge", "second_percent": 20, "third": "Ti", "third_percent": 8, "fourth": null, "fourth_percent": 0, "nitrogen": 0}, "nominal_atomic_percent": {"Ge": 6.67, "O": 66.67, "Si": 24.0, "Ti": 2.67}, "method": "One cell of this glass, which learned potentials quenched from the melt and DFT then relaxed. One cell's values scatter about the glass's. Springs kept the hot anions from pairing. So fast a quench leaves more disorder than a real glass has, and the composition may really crystallise or unmix. VASP then calculated the cells in r²SCAN+rVV10 at one k-point, without spin. A cell counts as relaxed if no force is over 0.15 eV/Å. A learned potential proposes how the ions follow a strain or a field, and directions in which it slides are pinned. That can leave one cell's modulus a fifth too high. The moduli are Voigt's averages, an upper bound. Neighbours are counted within 1.32 times the cation's usual distance to its three nearest anions, and their means are over the cations. The mean bond length averages each kind of bond's median. The formation energy is from the elements' crystals and molecules, whose runs had their own cutoff and k-meshes, with no correction. The electrons' responses are plain r²SCAN's. The spectrum is of independent electrons on a finer mesh, with the empty bands raised by HSE06's shift. Tauc's line is fitted where α is 30,000 to 100,000 per cm, and no gap is given where it ends well below the cells' lowest transitions. The index is at 633 nm, from ε∞ in a finite field, with that spectrum's dispersion.", "check_against_measurements": {"summary": "Against measurements on dense films and bulk glasses of oxides and oxynitrides, this method's mean error, and its root-mean-square error in a change, were: density 1% low and 5% (45 cases); Young's modulus 18% low and 21% (29 cases); index 1% high and 3% (34 cases); dielectric constant κ 3% low and 37% (76 cases); Tauc gap 13% low and 23% (31 cases, and 1 with no value). Over amorphous materials of all sorts, they were 1% high and 2% for 50 bond lengths, and 1% high and 13% for 53 coordination numbers. No formation energy or thermal conductivity was compared.", "properties": {"density": {"bar": "met", "least_change_taken_as_resolved": "12%"}, "Young's modulus": {"bar": "missed, with an error in a change of 21% (23% among films), against a bar of 11% and 64% for predicting no change", "least_change_taken_as_resolved": "26%"}, "refractive index": {"bar": "missed, with an error in a change of 4.1% among films, against a bar of 3.5% and 19% for predicting no change", "least_change_taken_as_resolved": "7%"}, "dielectric constant κ": {"bar": "missed, with an error in a change of 37% (45% among films), against a bar of 15% and 90% for predicting no change", "least_change_taken_as_resolved": "57%"}, "Tauc gap": {"bar": "missed, with an error in a change of 23%, against a bar of 9% and 39% for predicting no change", "least_change_taken_as_resolved": "26%"}, "mean bond length": {"bar": "missed, with an error in a change of 2.7% among films, against a bar of 2% and 22% for predicting no change", "least_change_taken_as_resolved": "4%"}, "mean coordination number": {"bar": "missed, with an error in a change of 13% (15% among films), against a bar of 10% and 69% for predicting no change", "least_change_taken_as_resolved": "17%"}}}, "atoms_in_the_cell": {"Ge": 7, "O": 68, "Si": 24, "Ti": 3}, "density_g_per_cm3": 2.467, "youngs_modulus_gpa": 58.981, "mean_coordination": 4.029, "mean_bond_length_angstrom": 1.664, "formation_energy_ev_per_atom": -2.726, "static_dielectric_constant": 4.438, "refractive_index": 1.517, "tauc_gap_ev": 5.839, "bulk_modulus_gpa": 30.893, "shear_modulus_gpa": 24.954, "electronic_dielectric_constant": 2.264, "hse06_gap_between_levels_at_gamma_ev": 5.128, "failures": [], "structure_from_the_learned_potential": {"cubic_cell_side_angstrom": 11.772, "positions_angstrom": {"Ge": [[5.303, 0.408, 2.815], [1.52, 4.173, 5.285], [6.624, 4.366, 8.103], [3.891, 11.241, 9.496], [2.736, 11.576, 4.174], [4.304, 2.692, 0.86], [10.953, 6.528, 5.946]], "O": [[7.308, 1.893, 10.011], [7.138, 9.622, 1.759], [9.332, 9.821, 3.503], [4.771, 7.501, 10.379], [2.178, 10.986, 2.66], [9.484, 8.416, 8.816], [7.294, 3.63, 2.418], [5.799, 2.831, 8.068], [5.634, 5.627, 8.775], [9.078, 11.22, 1.262], [0.668, 0.337, 7.073], [1.503, 4.407, 1.197], [5.006, 10.482, 2.837], [9.397, 8.502, 1.283], [1.884, 0.036, 0.229], [8.261, 3.764, 11.645], [4.717, 8.618, 0.985], [10.369, 7.843, 4.948], [7.08, 6.22, 1.916], [11.181, 4.138, 11.512], [3.022, 2.465, 11.493], [0.377, 8.466, 9.489], [7.034, 4.844, 6.493], [3.061, 10.384, 5.407], [7.036, 7.839, 9.297], [6.844, 1.097, 3.206], [4.841, 1.102, 1.26], [4.092, 0.891, 3.969], [5.756, 8.021, 3.332], [11.03, 10.065, 7.665], [11.422, 7.338, 7.394], [7.418, 6.359, 4.503], [2.563, 0.589, 9.639], [0.972, 3.712, 3.695], [10.033, 0.506, 6.206], [5.511, 3.134, 4.27], [3.22, 0.846, 6.766], [11.306, 6.131, 1.49], [7.712, 11.27, 5.338], [8.128, 4.173, 8.986], [10.368, 1.801, 0.776], [11.727, 8.78, 3.028], [0.941, 6.279, 11.053], [7.52, 9.794, 7.581], [6.775, 5.907, 11.142], [9.746, 0.991, 3.282], [3.469, 3.446, 2.538], [1.546, 0.962, 4.741], [11.556, 11.543, 1.862], [0.657, 5.628, 5.624], [5.015, 5.56, 3.451], [9.566, 5.475, 5.937], [3.505, 10.31, 8.067], [1.397, 2.91, 6.492], [5.309, 3.975, 0.459], [5.406, 11.029, 6.444], [8.057, 2.507, 4.873], [11.406, 10.355, 5.139], [2.539, 8.395, 11.089], [9.867, 2.465, 10.038], [5.24, 0.515, 9.272], [1.488, 1.798, 2.007], [7.989, 7.325, 6.895], [0.562, 1.927, 10.723], [3.244, 4.41, 5.021], [0.205, 8.636, 0.247], [4.375, 10.196, 10.771], [7.279, 0.647, 7.656]], "Si": [[11.205, 11.201, 6.532], [4.112, 8.665, 11.252], [1.04, 7.908, 10.847], [1.711, 1.313, 6.328], [8.716, 9.797, 1.968], [10.139, 0.556, 1.781], [8.006, 8.353, 8.141], [5.659, 9.145, 2.187], [1.31, 0.189, 1.717], [4.361, 4.174, 3.884], [10.938, 2.567, 11.23], [0.346, 5.251, 0.402], [1.761, 3.336, 2.362], [3.823, 11.079, 6.678], [8.011, 6.012, 5.955], [10.708, 9.24, 4.197], [6.401, 1.47, 8.742], [11.018, 8.59, 8.339], [6.991, 11.086, 6.77], [6.09, 6.689, 9.937], [6.981, 2.708, 3.662], [6.354, 6.512, 3.303], [8.38, 3.103, 10.187], [2.01, 1.281, 10.97]], "Ti": [[8.844, 0.849, 4.859], [7.007, 4.732, 0.801], [11.072, 7.937, 1.575]]}}, "structure_relaxed_by_dft": {"cubic_cell_side_angstrom": 11.756, "positions_angstrom": {"Ge": [[5.296, 0.444, 2.804], [1.514, 4.152, 5.299], [6.596, 4.353, 8.082], [3.886, 11.212, 9.468], [2.735, 11.564, 4.158], [4.294, 2.717, 0.844], [10.926, 6.504, 5.948]], "O": [[7.279, 1.901, 9.991], [7.115, 9.592, 1.78], [9.296, 9.799, 3.521], [4.764, 7.459, 10.419], [2.181, 10.955, 2.648], [9.441, 8.388, 8.814], [7.272, 3.685, 2.426], [5.773, 2.815, 8.037], [5.602, 5.608, 8.763], [9.045, 11.221, 1.291], [0.701, 0.304, 7.088], [1.497, 4.383, 1.208], [5.006, 10.496, 2.857], [9.394, 8.509, 1.276], [1.912, 0.029, 0.207], [8.257, 3.748, 11.638], [4.68, 8.625, 1.013], [10.332, 7.835, 4.973], [7.044, 6.266, 1.883], [11.168, 4.135, 11.478], [3.025, 2.466, 11.446], [0.34, 8.436, 9.508], [7.008, 4.82, 6.468], [3.07, 10.359, 5.38], [6.969, 7.849, 9.235], [6.845, 1.134, 3.166], [4.84, 1.122, 1.235], [4.071, 0.926, 3.947], [5.716, 8.014, 3.36], [11.002, 10.035, 7.673], [11.376, 7.303, 7.408], [7.408, 6.333, 4.473], [2.56, 0.585, 9.59], [0.963, 3.677, 3.71], [10.039, 0.536, 6.257], [5.507, 3.123, 4.276], [3.243, 0.832, 6.752], [11.288, 6.11, 1.505], [7.721, 11.316, 5.296], [8.105, 4.173, 8.965], [10.35, 1.806, 0.775], [11.705, 8.769, 3.053], [0.962, 6.266, 11.06], [7.544, 9.771, 7.496], [6.819, 5.899, 11.085], [9.773, 1.004, 3.297], [3.469, 3.443, 2.533], [1.541, 0.958, 4.747], [11.545, 11.517, 1.829], [0.654, 5.616, 5.625], [5.001, 5.543, 3.436], [9.548, 5.434, 5.895], [3.514, 10.268, 8.041], [1.402, 2.892, 6.514], [5.305, 4.005, 0.445], [5.416, 11.0, 6.412], [8.07, 2.543, 4.862], [11.365, 10.352, 5.152], [2.537, 8.404, 11.047], [9.846, 2.46, 10.009], [5.235, 0.498, 9.249], [1.507, 1.778, 2.003], [7.989, 7.281, 6.878], [0.557, 1.913, 10.707], [3.235, 4.393, 5.017], [0.236, 8.624, 0.29], [4.401, 10.169, 10.739], [7.276, 0.643, 7.638]], "Si": [[11.194, 11.186, 6.557], [4.108, 8.653, 11.252], [1.041, 7.894, 10.852], [1.725, 1.298, 6.336], [8.693, 9.786, 1.979], [10.133, 0.562, 1.786], [7.982, 8.335, 8.103], [5.631, 9.142, 2.214], [1.321, 0.171, 1.691], [4.353, 4.158, 3.884], [10.917, 2.562, 11.205], [0.346, 5.236, 0.413], [1.756, 3.314, 2.374], [3.835, 11.044, 6.653], [7.995, 5.978, 5.925], [10.676, 9.229, 4.213], [6.385, 1.462, 8.718], [10.98, 8.562, 8.348], [7.0, 11.081, 6.725], [6.075, 6.679, 9.912], [6.984, 2.731, 3.657], [6.326, 6.507, 3.29], [8.362, 3.102, 10.169], [2.011, 1.278, 10.928]], "Ti": [[8.885, 0.901, 4.884], [7.006, 4.753, 0.789], [11.057, 7.917, 1.599]]}}, "run_times": ["melt and quench on the learned potential PET-MAD-S 1.6 (with VASP's single points, to correct its pressure), 6 runs (99 to 102 atoms): 6,720 to 11,714 s each on 4 vCPUs (AMD EPYC).", "r²SCAN+rVV10 relaxation in VASP, 6 runs (99 to 102 atoms): 489 to 1,484 s each on 16 vCPUs (AMD EPYC, Intel Xeon).", "r²SCAN response to a field in VASP, 4 runs (99 to 102 atoms): 1,122 to 2,566 s each on 16 vCPUs (AMD EPYC, Intel Xeon).", "r²SCAN+rVV10 force constants in VASP, 4 runs (99 to 102 atoms): 1,642 to 1,954 s each on 16 vCPUs (AMD EPYC).", "r²SCAN+rVV10 elastic constants in VASP, 6 runs (99 to 102 atoms): 1,732 to 3,166 s each on 16 vCPUs (AMD EPYC, Intel Xeon).", "HSE06 levels in VASP, 4 runs (99 to 102 atoms): 143 to 219 s each on 16 vCPUs (AMD EPYC, Intel Xeon).", "r²SCAN optical spectrum in VASP, 4 runs (99 to 102 atoms): 620 to 1,617 s each on 16 vCPUs (AMD EPYC, Intel Xeon)."]}